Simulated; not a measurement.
{"formula": "Pd8AuSb2", "space_group": "Cm", "property": "Mössbauer parameters", "of": {"nucleus": "121Sb"}, "method": {"name": "r²SCAN", "program": "dft", "known_error": "In our tests its isomer shifts missed 16 measured ones by 0.5 mm/s on average, and its quadrupole couplings missed 83 measured ones of various elements, three of them Sb's, by 10% in the median."}, "notes": ["The parameters are for atoms at rest. Velocities are for the γ ray of 37.13 keV. The coupling is eQVzz, for the ground level's tabulated quadrupole moment Q of −543 mb (Stone, IAEA, INDC(NDS)-0833, 2021).", "The isomer shift is against InSb, from the density at the nucleus by a straight line that is fitted to the measured shifts of 16 sites. In our tests that line put InSb itself at +0.47 mm/s, and not at zero. How well it ranks similar crystals hasn't been tested.", "Spin–orbit coupling is left out, which can move the gradients at and beside Au and Sb. In our tests it moved some heavy elements' by next to nothing, and Bi's in Bi₂Se₃ by over half."], "values": {"sites": {"Sb": {"isomer_shift_mm_per_s": 1.68, "quadrupole_coupling_mm_per_s": 2.51, "Vzz_1e21_V_per_m2": -5.71, "asymmetry": 0.05, "Vzz_axis": "towards a neighbouring Pd"}}}, "structure": {"cell": {"a": 7.312, "b": 13.495, "c": 4.674, "beta": 126.79}, "sites": [["Pd", "2a", 0, 0, 0], ["Pd", "2a", 0.2413, 0, 0.7371], ["Pd", "4b", 0.068, 0.3659, 0.9456], ["Pd", "4b", 0.2832, 0.1721, 0.1565], ["Pd", "4b", 0.2927, 0.3111, 0.6593], ["Au", "2a", 0.5451, 0, 0.4602], ["Sb", "4b", 0.0172, 0.1566, 0.3819]], "relaxed_in": "r²SCAN", "starting_structure": "a calculated one from the Alexandria database"}, "ground_state": {"method": "r²SCAN", "program": "dft", "energy_above_hull_meV_per_atom": 53, "magnetic_order": "none"}, "notes_on_the_results": {"notes": ["By Löwdin's projections, Sb's valence shell holds 1.53 s and 3.22 p electrons, of which the p orbital along the axis of Vzz holds 1.09 electrons, and the two across it 1.06 each on average. These counts move charge from anions to cations, so they compare only between sites with like neighbours, and to about 0.03 electron. In our tests an imbalance of under 0.2 electron followed the gradient poorly. In a few test crystals an s electron was worth about −19 mm/s of shift, and a p electron +1."]}, "run_times": {"this_property": ["r²SCAN single point with electric field gradients, 2 runs (11 atoms): 85 s (540 k-points) and 1.9 min (1,050 k-points) on 16 vCPUs (Intel Xeon).", "r²SCAN single point (11 atoms, 540 k-points): 76 s on 16 vCPUs (Intel Xeon).", "Together these used 73 vCPU-minutes."]}}